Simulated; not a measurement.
{"formula": "PtS", "space_group": "P4_2/mmc", "property": "relaxed structure and ground state", "method": {"name": "revPBE", "program": "dft", "in_general": "The crystal is relaxed with density functional theory in a plane-wave PAW code, using revPBE, a GGA functional, with spin. DFT starts from a learned potential's guess (PET-MAD or PET-OMat) where that lies near the starting structure, and from the starting structure too where the guess goes far. A few collinear magnetic orders are tried wherever a moment survives, and the relaxation keeps the starting symmetry unless such an order lowers it. All this is at 0 K, for perfectly ordered crystals, without zero-point energy, spin–orbit coupling, a Hubbard U or long-range dispersion forces."}, "structure": {"cell": {"a": 3.557, "c": 6.123}, "sites": [["Pt", "2c", 0, 0.5, 0], ["S", "2e", 0, 0, 0.25]], "relaxed_in": "revPBE", "starting_structure": "a measured one from the Crystallography Open Database", "before_relaxation": {"space_group": "P4_2/mmc", "cell": {"a": 3.47, "c": 6.1}, "sites": [["Pt", "2c", 0, 0.5, 0], ["S", "2e", 0, 0, 0.25]]}}, "values": {"volume_Å3_per_atom": 19.37, "density_g_per_cm3": 9.74, "formation_energy_eV_per_atom": -0.387, "band_gap_eV": 0.39, "least_direct_gap_eV": 0.39, "magnetic_order": "none"}, "measured": ["Measured at an unlisted temperature: a = 3.470 Å and c = 6.100 Å (Bannister, Mineralogical Magazine and Journal of the Mineralogical Society, 1932; COD 1011334). Cells that old were often given in kX units, and so may be 0.2% too short. The relaxed volume is 5.5% larger."], "notes_on_the_results": {"notes": ["Relaxed PtS: space group P4_2/mmc, 4 atoms in the primitive cell, 19.37 Å³ per atom, 9.74 g/cm³", "Neighbours: Pt has 4 S at 2.35 Å [PtS₄ square, angles 81 to 99°]. S has 4 Pt at 2.35 Å. The shortest Pt–Pt distance is 3.56 Å.", "Formation energy: −0.387 eV per atom, from fcc Pt (space group Fm-3m) and orthorhombic S₈ (space group Fddd).", "Magnetism: no moments survive from a start with parallel spins.", "Band gap (revPBE): 0.39 eV, direct, at M."]}, "run_times": {"this_calculation": ["revPBE single point, 3 runs (4 atoms): from 1 s (486 k-points) to 2 s (512 k-points) on 4 vCPUs (AMD EPYC), summing to 5 s.", "revPBE relaxation (4 atoms, 294 k-points, 5 steps): 4 s on 4 vCPUs (AMD EPYC).", "revPBE single point with band energies, 2 runs (4 atoms, 294 k-points): 2 s (bands at 3 k-points) and 3 s (bands at 162 k-points) on 4 vCPUs (AMD EPYC).", "Together these used 56 vCPU-seconds."]}}